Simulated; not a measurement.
{"formula": "Zr2SeS3", "space_group": "C2/m", "property": "point defect", "of": {"defect": "interstitial S"}, "method": {"name": "HSE06 supercell at one k-point, with the atoms held where r²SCAN+rVV10 left them after a search in PBEsol, and corrected for its size", "program": "VASP 6.6.1, with our DFT code for the band gap and the permittivities, our DFT code for the step to the valence-band top, and pydefect 0.10.1 for the correction", "known_error": "This sort of defect wasn't checked systematically, but donors' levels deeper than 0.1 eV were 0.3 eV from measured ones on average, and anion vacancies' 0.5 eV. Any check of this hybrid's levels against measurement, here or in the notes, used r²SCAN's step from the supercell's highest filled level to the valence-band top. None was repeated with the hybrid's own step, which is used here. That step is calculated in our DFT code, and is taken to be the same in VASP."}, "notes": ["Charges from 0 to −2 were calculated, in a supercell of 48 atoms whose images lie 9.8 Å apart. There, at one mean-value k-point, away from Γ, VASP relaxed nine defect structures with PBEsol, and then, with r²SCAN+rVV10, the best at each charge that the defect held. A relaxation stops, often at its first step in the second functional, once it is predicted to gain under 4 meV more in the first or 8 meV in the second, and that gain is counted. One that runs out of steps may have up to 50 meV left. The size correction (after Kumagai and Oba) uses a static permittivity of 5 to 46 by axis.", "Only its likeliest places were calculated, so a lower one may have been missed. Only the nearest neighbours are listed, so longer bonds may be left out."], "caution": "Some of these results are doubtful; see the notes after them.", "structure": {"cell": {"a": 16.075, "b": 3.707, "c": 12.832, "beta": 130.54}, "sites": [["Zr", "4i", 0.2457, 0, 0.1206], ["Zr", "4i", 0.2528, 0, 0.626], ["Se", "4i", 0.1209, 0, 0.6865], ["S", "4i", 0.1314, 0, 0.1949], ["S", "4i", 0.3677, 0, 0.0549], ["S", "4i", 0.3662, 0, 0.5518]], "relaxed_in": "r²SCAN+rVV10", "starting_structure": "a calculated one from the Alexandria database"}, "values": {"host_band_gap_eV": 1.34, "stable_charges": [0, -2], "further_charges_may_be_stable": true, "transition_levels": [{"charges": "0/-2", "above_valence_band_eV": 1.13, "below_conduction_band_eV": 0.22}]}, "ground_state": {"method": "r²SCAN+rVV10", "program": "our DFT code", "energy_above_hull_meV_per_atom": 10, "magnetic_order": "none"}, "notes_on_the_results": {"notes": ["VASP then ran HSE06 on three of the defect's structures and on the perfect cell, with the atoms held. Those are the states that were stable in r²SCAN or might become so, and the hybrid hasn't tested any other charge. The valence-band top is the perfect cell's highest level, moved by HSE06's own step from its k-point to the true top, and the gap of 1.3 eV is HSE06's by our DFT code. The step from the perfect cell's highest filled level to the valence-band top is 0.12 eV, by two HSE06 runs in our DFT code on r²SCAN+rVV10's structures: the perfect supercell at its one k-point, and the crystal's own cell on a k-mesh. Having only one k-point shifts that level, usually downwards through the exact exchange, and counting the step from it cancels that error.", "As the Fermi level rises through the gap, the defect's charge goes from 0 to −2. (0/−2) lies 1.13 eV above the valence-band top and 0.22 eV below the conduction-band bottom. It takes more than one electron at once (negative U), and there the charge −1 lies 0.63 eV higher. No positive state was found to be stable in the gap.", "Counting from the valence-band top, the study from r²SCAN+rVV10's energies, in the same gap, has (0/−2) at 1.09 eV.", "At a charge of −2, it has 3 Zr at 2.55 Å and 3 S at 2.71 Å. At a charge of 0, it has 1 S at 2.06 Å, and one S atom has moved 1.1 Å away from it.", "No run was made at a positive charge, since the search stops where PBEsol shows no level of the defect's own for more holes, so such a state isn't ruled out. That near the conduction-band bottom, and at so high a charge, (0/−2) may not lie in the gap at all, given the error of the correction for the cell's size. Not every starting structure settled in the search for a distortion that traps a hole at a charge of −2, so a lower state at a charge of −1 may have been missed.", "The remaining notes are on the crystal's structure and ground state.", "At its size, the gap in r²SCAN+rVV10 is typically 20 to 40% too narrow, by our tests, and can be under half the real one."]}, "run_times": {"this_property": ["Our DFT code, r²SCAN single point, 2 runs (12 atoms): 14 s (36 k-points) and 24 s (135 k-points) on 4 vCPUs (AMD EPYC).", "Our DFT code, r²SCAN single point with band energies, 2 runs (12 atoms, 80 k-points): 9 s (bands at 69 k-points) and 15 s (bands at 157 k-points) on 16 vCPUs (AMD EPYC).", "Our DFT code, HSE06 single point with band energies (12 atoms, 60 k-points, bands at 4 k-points): 2.8 min on 16 vCPUs (AMD EPYC).", "Our DFT code, r²SCAN single point with band energies (12 atoms, 81 k-points, bands at 4 k-points): 12 s on 4 vCPUs (AMD EPYC).", "Our DFT code, r²SCAN DFPT Γ-point phonons, permittivity and Born charges with their ground state (12 atoms, 80 k-points, 320-point k-mesh for the density and further k-points of its own for the field's response): 2.5 min on 16 vCPUs (AMD EPYC).", "pydefect, finite-size charge corrections, 8 runs: 2 to 4 s each on 4 vCPUs (AMD EPYC), summing to 23 s.", "Our DFT code, HSE06 single point of the perfect supercell for the step to the valence-band top (48 atoms, 1 k-point): 21 s on 16 vCPUs (Intel Xeon).", "Our DFT code, HSE06 single point with band edges for the step to the valence-band top (12 atoms, 63 k-points): 23 s on 16 vCPUs (Intel Xeon).", "Its runs, timed or not, include those on the perfect crystal, and the semilocal search for the defect's structures."]}}